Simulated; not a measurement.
{"compound": "Ga2(OtBu)6", "formula": "C24H54Ga2O6", "g_per_mol": 578.1, "ligands_with_charges_guessed_from_their_bond_lengths": {"OtBu": "CC(C)(C)[O-], bound 4 by 1 O, 2 by 1 O to 2 metal atoms in the start"}, "crystal": "This packing is hypothetical. The start is the measured structure of In2(OtBu)6 (at 223 K, Seigi Suh and David M. Hoffman, 2000, doi:10.1021/ja000845a; COD 4116166), with its In replaced by Ga. A real crystal of the compound, if there is one, may pack or join in another way, which would probably make it less volatile. Some of its sites were disordered, and only one of each was kept. As it's used here, it's in P-1 and is made of molecules, with 1 C24H54Ga2O6 in a primitive cell.", "method": "Plane-wave PAW DFT in VASP 6.6.1, at 520 eV, without spin–orbit coupling. rev-vdW-DF2 relaxed the crystal, with its cell and in its starting symmetry unless a mode at Γ proved clearly unstable, and the free molecule. r²SCAN-D4, r²SCAN+rVV10 and, in all but the dearest crystals, PBE0-D4 are single points on those structures. The compound is taken to stay this crystal and to evaporate whole: melting, other crystal forms, the loss of a ligand and decomposition weren't calculated, so a value doesn't show that it can be sublimed. Each molecule is in a cube that keeps it over 9 Å from its images, with a dipole correction. The crystal's k-mesh is 2×2×2 for its energies, in a primitive cell of 9.6×9.7×10.0 Å. PBE0's exact exchange is cut off at 7 Å in both phases. No other size of molecule was tried in the vapour. Every method shares rev-vdW-DF2's harmonic vibrations. The crystal has no thermal expansion or disorder, which overstates the entropy of sublimation and the pressure. The gas is ideal, with one conformer and any mirror image. Above its melting point the real pressure is the liquid's, which is lower. The vibrations come from finite differences, of 0.015 Å in the gas and 0.015 Å in the crystal, in a cell of 258 atoms at one k-point, with Phonopy and no dipole–dipole correction. Imaginary modes count as real, and none as under 8 cm⁻¹. By our own approximation, each group that can turn has a weak further spring, so that its entropy tends to a free rotor's and doesn't grow without limit.", "known_errors": ["In a check against measurements, rev-vdW-DF2 met our marks for enthalpies and temperatures, but missed our mark for changes between like compounds. They're mostly halides, carbonyls, cyclopentadienyls and β-diketonates, with no amide or alkoxide. Some vibrations, single points and gases' shapes were redone after its first scores.", "On 69 measured crystals the enthalpy's mean error was 13% in rev-vdW-DF2, 13% in r²SCAN-D4, 19% in r²SCAN+rVV10 and 11% in PBE0-D4, with biases of +8%, +3%, +17% and +3%. Part of that is the measurements', as two of one compound differ by 13% on average, in the 39 that have several. In rev-vdW-DF2 the change between 92 like pairs was off by 14 kJ/mol (81% of its mean size), with the right sign in 40 of the 53 changes of 10 kJ/mol or more.", "On 29, the kelvins at which a measured pressure is reached were off by 8%, 12%, 8% and 12%, in that order of methods, and the pressures by a mean 1.0, 1.6, 1.0 and 1.7 powers of ten. For the 16 metal-organics, hypothetical packings included, log10 of the calculated pressure over the measured one averaged +1.2, +1.9, +0.1 and +2.4, and 9 M(acac)3's entropies of sublimation were 12 to 20% too high, which r²SCAN+rVV10's high enthalpies offset.", "Hypothetical packings were off by 24% in 25 enthalpies and 15% in 6 temperatures, in rev-vdW-DF2. The worst temperature, ZrBr4's, was off by -44%.", "A second DFT program, our DFT code, repeated 44 early crystals' static energies on the same structures. It differed by a mean 1.5% in r²SCAN+rVV10, but was always lower in rev-vdW-DF2: by 4 to 7% for compounds with carbon, and by up to 18% for halides.", "In small crystals, 680 eV (six tested) or finer grids (five) moved the static energies by 0.6% at most. Another 3 Å on the least vacuum and the mesh's least repeat (eleven) moved them by up to 0.3%, or 2% in SbI3. A larger cell for the vibrations moved six crystals' entropies by up to 1.6%, and their lowest optical modes by up to 7%, but in 39 whose first cell had forces of over 0.04 eV/Å it moved the entropy by up to 6%, and in 17 of those a low mode by 10 to 58%. ", "For a random 30 early molecules of over 35 atoms, a longer search of the gas's shapes, from another seed, gained at most 0.6 kJ/mol (0.3% of the static energy). "], "spin": {"net_unpaired_electrons": "0", "about": "No other spin of the crystal's own molecule was calculated. The monomer's spin was chosen separately."}, "sublimation": [{"change": "Ga2(OtBu)6, crystal → Ga2(OtBu)6, gas", "static_energy_kJ_per_mol": {"rev-vdW-DF2": 144.5, "r²SCAN-D4": 123.8, "r²SCAN+rVV10": 145.5, "PBE0-D4": 119.5, "range": "26.0 kJ/mol, 20% of their mean size"}, "enthalpy_at_298_K_kJ_per_mol": {"rev-vdW-DF2": 141.1, "r²SCAN-D4": 120.5, "r²SCAN+rVV10": 142.1, "PBE0-D4": 116.1, "range": "26.0 kJ/mol, 20% of their mean size"}, "entropy_at_298_K_and_1_bar_J_per_mol_K": 256, "zero_point_change_kJ_per_mol": -2.6}, {"change": "1/2 Ga2(OtBu)6, crystal → GaC12H27O3 (the monomer), gas", "static_energy_kJ_per_mol": {"rev-vdW-DF2": 159.6, "r²SCAN-D4": 164.2, "r²SCAN+rVV10": 177.8, "PBE0-D4": 161.6, "range": "18.2 kJ/mol, 11% of their mean size"}, "enthalpy_at_298_K_kJ_per_mol": {"rev-vdW-DF2": 154.9, "r²SCAN-D4": 159.5, "r²SCAN+rVV10": 173.1, "PBE0-D4": 156.9, "range": "18.2 kJ/mol, 11% of their mean size"}, "entropy_at_298_K_and_1_bar_J_per_mol_K": 239, "zero_point_change_kJ_per_mol": -4.1}], "vapour_pressure_over_the_crystal": {"°C": [25, 125, 175, 225], "log10_Pa": {"r²SCAN-D4": [-2.7, 2.5, 4.3, 5.6], "r²SCAN+rVV10": [-6.5, -0.3, 1.7, 3.4], "PBE0-D4": [-2.0, 3.1, 4.8, 6.1]}, "K_at_which_it_is_133_Pa_(1_Torr)": {"rev-vdW-DF2": 456, "r²SCAN-D4": 388, "r²SCAN+rVV10": 459, "PBE0-D4": 374, "range": "85 K, 20% of their mean size"}, "share_of_the_molecules_there": {"Ga2(OtBu)6": {"rev-vdW-DF2": 1.0, "r²SCAN-D4": 1.0, "r²SCAN+rVV10": 1.0, "PBE0-D4": 1.0}, "GaC12H27O3 (the monomer)": {"rev-vdW-DF2": 0.0035, "r²SCAN-D4": 7.5e-07, "r²SCAN+rVV10": 4e-05, "PBE0-D4": 2.8e-07}}}, "parts_of_the_first_static_energy_kJ_per_mol": {"parting_the_rigid_molecules_in_rev-vdW-DF2": 149.6, "their_relaxing_in_the_gas_in_rev-vdW-DF2": -5.2, "the_D4_term_of_r²SCAN-D4": 95.1, "the_D4_term_of_PBE0-D4": 145.4}, "in_rev-vdW-DF2": {"mean_bonds_Å": {"relaxed_crystal": {"Ga–O": 1.876}, "gas": {"Ga–O": 1.876}}, "crystal": {"density_g_per_cm3": 1.292, "short_contacts_between_molecules_Å": {"H···H": 2.27, "C···H": 2.89, "C···C": 3.75}, "lowest_optical_modes_at_Γ_cm-1": "39 44 46 49 55 58 62 65 74 77 78 81", "space_group": "P-1", "hall_symbol": "-P 1", "cell_Å_and_degrees": [9.599, 9.693, 9.975, 70.785, 69.351, 60.645], "fractional_sites": "Ga 0.5079 0.3481 0.6083; O 0.3444 0.2873 0.7161; O 0.7090 0.2078 0.6426; O 0.4749 0.5656 0.5990; C 0.1405 0.2669 0.6463; C 0.1146 0.5409 0.6400; C 0.0804 0.3520 0.8785; C 0.6445 0.1036 0.9049; C 0.6899 0.9489 0.7224; C 0.9245 0.9832 0.7415; C 0.3439 0.5969 0.8507; C 0.4070 0.8160 0.6597; C 0.6369 0.5578 0.7453; C 0.1713 0.3642 0.7174; C 0.7392 0.0620 0.7530; C 0.4665 0.6343 0.7144; H 0.0089 0.3150 0.6498; H 0.1821 0.1407 0.7045; H 0.2088 0.2681 0.5315; H 0.1331 0.6114 0.6935; H 0.9826 0.5952 0.6427; H 0.1813 0.5547 0.5249; H 0.1119 0.4100 0.9344; H 0.1159 0.2244 0.9324; H 0.9462 0.4109 0.8899; H 0.5112 0.1662 0.9112; H 0.6834 0.1820 0.9274; H 0.6671 0.9941 0.9910; H 0.7185 0.8350 0.8035; H 0.7581 0.9200 0.6130; H 0.5571 0.0063 0.7279; H 0.9925 0.9571 0.6312; H 0.9598 0.8691 0.8213; H 0.9606 0.0642 0.7631; H 0.2199 0.6551 0.8309; H 0.3389 0.6424 0.9408; H 0.3802 0.4658 0.8857; H 0.2871 0.8680 0.6328; H 0.4954 0.8445 0.5619; H 0.3940 0.8736 0.7447; H 0.6825 0.4256 0.7759; H 0.6314 0.6044 0.8349; H 0.7254 0.5866 0.6486"}, "gas": {"Ga2(OtBu)6": {"search": "The learned potential OrbMol-v2 relaxed 40 shaken starts, with any groups turned, and no other isomer tried. DFT relaxed the shape that it has in the crystal's start, and the potential's lowest. The second ended lower, by 0.9 kJ/mol.", "ligand_atoms_at_bonding_distance": "Ga has 4 O (×2)", "dipole_D": 0.0, "symmetry_within_0.3_Å": {"symmetry_number": 1}, "lowest_modes_cm-1": "18 32 34 42 44 50 52 52 58 66 69 72", "structure_Å": "Ga 0.216 -1.434 -0.324; Ga -0.216 1.434 0.324; O -0.454 -2.858 0.564; O 1.036 -1.705 -1.913; O 0.454 2.858 -0.564; O -1.036 1.705 1.913; O 1.119 0.029 0.566; O -1.119 -0.029 -0.566; C -0.484 -1.950 2.859; C 0.774 -4.053 2.268; C -1.729 -4.030 2.187; C 2.312 -3.761 -1.607; C 0.044 -3.801 -2.691; C 1.971 -2.676 -3.850; C -0.774 4.053 -2.268; C 1.729 4.030 -2.187; C 0.484 1.950 -2.859; C -2.312 3.761 1.607; C -0.044 3.801 2.691; C -1.971 2.676 3.850; C 2.728 1.367 1.758; C 3.231 0.532 -0.566; C 3.115 -1.083 1.357; C -3.115 1.083 -1.357; C -2.728 -1.367 -1.758; C -3.231 -0.532 0.566; C -0.462 -3.196 1.969; C 1.330 -2.992 -2.496; C 0.462 3.196 -1.969; C -1.330 2.992 2.496; C 2.566 0.214 0.771; C -2.566 -0.214 -0.771; H -0.521 -2.239 3.922; H -1.360 -1.320 2.646; H 0.414 -1.334 2.705; H 1.697 -3.483 2.092; H 0.783 -4.939 1.616; H 0.775 -4.391 3.317; H -1.729 -4.895 1.506; H -2.629 -3.431 1.986; H -1.782 -4.398 3.224; H 1.856 -3.971 -0.627; H 3.231 -3.172 -1.457; H 2.592 -4.724 -2.065; H 0.258 -4.763 -3.184; H -0.665 -3.241 -3.320; H -0.429 -4.011 -1.718; H 1.272 -2.094 -4.470; H 2.235 -3.600 -4.388; H 2.885 -2.079 -3.707; H -1.697 3.483 -2.092; H -0.783 4.939 -1.616; H -0.775 4.391 -3.317; H 2.629 3.431 -1.986; H 1.782 4.398 -3.224; H 1.729 4.895 -1.506; H 1.360 1.320 -2.646; H -0.414 1.334 -2.705; H 0.521 2.239 -3.922; H -1.856 3.971 0.627; H -3.231 3.172 1.457; H -2.592 4.724 2.065; H -0.258 4.763 3.184; H 0.665 3.241 3.320; H 0.429 4.011 1.718; H -1.272 2.094 4.470; H -2.235 3.600 4.388; H -2.885 2.079 3.707; H 2.188 1.155 2.693; H 2.343 2.304 1.326; H 3.794 1.515 1.992; H 2.859 1.491 -0.951; H 3.012 -0.257 -1.301; H 4.323 0.610 -0.435; H 2.645 -1.308 2.325; H 4.201 -0.994 1.513; H 2.945 -1.927 0.670; H -2.645 1.308 -2.325; H -4.201 0.994 -1.513; H -2.945 1.927 -0.670; H -3.794 -1.515 -1.992; H -2.188 -1.155 -2.693; H -2.343 -2.304 -1.326; H -3.012 0.257 1.301; H -4.323 -0.610 0.435; H -2.859 -1.491 0.951"}, "GaC12H27O3 (the monomer)": {"search": "The learned potential OrbMol-v2 relaxed 40 shaken starts, with its groups turned and its ligands swung about the metal. DFT relaxed the shape that it has in the crystal's start, and the potential's lowest. They ended within 0.3 kJ/mol.", "net_unpaired_electrons": 0, "ligand_atoms_at_bonding_distance": "Ga has 3 O", "dipole_D": 0.0, "symmetry_within_0.3_Å": {"symmetry_number": 3}, "lowest_modes_cm-1": "21 30 30 44 56 56 79 79 128 153 168 168", "structure_Å": "Ga 0.000 0.000 0.000; O 1.518 0.953 0.014; O -1.262 0.308 1.234; O -0.255 -1.261 -1.248; C 2.061 1.043 -2.364; C 3.123 -0.670 -0.850; C 3.659 1.773 -0.560; C 0.084 0.984 3.154; C -0.978 2.698 1.640; C -2.422 1.221 3.080; C -1.613 -2.885 -0.033; C -2.676 -1.171 -1.547; C -1.237 -2.994 -2.520; C 2.585 0.758 -0.955; C -1.125 1.314 2.275; C -1.460 -2.072 -1.320; H 2.871 0.968 -3.107; H 1.640 2.060 -2.413; H 1.278 0.318 -2.640; H 3.459 -0.872 0.179; H 3.978 -0.818 -1.528; H 2.343 -1.399 -1.122; H 4.003 1.581 0.467; H 3.251 2.794 -0.605; H 4.523 1.709 -1.239; H 1.015 1.040 2.568; H -0.017 -0.029 3.571; H 0.166 1.696 3.991; H -0.941 3.482 2.412; H -1.835 2.903 0.980; H -0.050 2.757 1.050; H -3.286 1.424 2.431; H -2.421 1.950 3.905; H -2.535 0.211 3.503; H -1.761 -2.217 0.831; H -2.483 -3.558 -0.095; H -0.714 -3.497 0.137; H -2.826 -0.499 -0.686; H -2.532 -0.564 -2.454; H -3.591 -1.771 -1.674; H -0.340 -3.612 -2.362; H -2.102 -3.659 -2.666; H -1.092 -2.399 -3.434"}}}, "run_times": ["r²SCAN single point on a molecule, to choose its spin, in VASP (86 atoms): 57 s on 32 vCPUs (AMD EPYC).", "rev-vdW-DF2 relaxation of a crystal and its cell in VASP (86 atoms): 1,022 s on 16 vCPUs (AMD EPYC).", "rev-vdW-DF2 force constants of a crystal by finite differences in VASP, 9 runs (258 atoms): 2,362 to 3,184 s each on 32 vCPUs (AMD EPYC, Intel Xeon).", "phonons and free energies from the force constants, in Phonopy (86 atoms): 5 s on 4 vCPUs (Intel Xeon).", "single points on a crystal, up to r²SCAN+rVV10, in VASP (86 atoms): 322 s on 16 vCPUs (AMD EPYC).", "single points on a crystal, up to PBE0, in VASP (86 atoms): 3,450 s on 16 vCPUs (AMD EPYC).", "rev-vdW-DF2 single point on a molecule in its crystal's shape, in VASP (86 atoms): 156 s on 32 vCPUs (AMD EPYC).", "a search of a molecule's shapes, with the learned potential OrbMol-v2, 3 runs (43 to 86 atoms): 148 to 294 s each on 8 vCPUs (AMD EPYC, Intel Xeon).", "rev-vdW-DF2 relaxation of a molecule in VASP, 2 runs (86 atoms): 652 to 717 s each on 32 vCPUs (AMD EPYC, Intel Xeon).", "rev-vdW-DF2 force constants of a molecule by finite differences in VASP, 12 runs (86 atoms): 1,080 to 1,871 s each on 32 vCPUs (AMD EPYC, Intel Xeon).", "single points on a molecule, up to r²SCAN+rVV10, in VASP (86 atoms): 920 s on 32 vCPUs (AMD EPYC).", "single points on a molecule, up to PBE0, in VASP (86 atoms): 1,510 s on 32 vCPUs (Intel Xeon).", "r²SCAN single point on a molecule, to choose its spin, in VASP (43 atoms): 90 s on 16 vCPUs (AMD EPYC).", "rev-vdW-DF2 relaxation of a molecule in VASP, 2 runs (43 atoms): 220 to 1,012 s each on 16 vCPUs (AMD EPYC, Intel Xeon).", "rev-vdW-DF2 force constants of a molecule by finite differences in VASP, 2 runs (43 atoms): 1,554 to 1,724 s each on 16 vCPUs (AMD EPYC).", "single points on a molecule, up to r²SCAN+rVV10, in VASP (43 atoms): 518 s on 16 vCPUs (AMD EPYC).", "single points on a molecule, up to PBE0, in VASP (43 atoms): 449 s on 16 vCPUs (AMD EPYC)."]}